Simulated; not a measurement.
{"formula": "NaBrO3", "space_group": "P2_13", "property": "the elastic constants, and the bulk, shear and Young's moduli, in a hybrid", "method": {"name": "small strains in a hybrid, starting from the crystal as relaxed in PBE0", "program": "dft", "run_in": "PBE0", "as_run": ["The DFT code strained the relaxed crystal in PBE0. Its stresses are corrected for a coarse k-mesh by runs of r²SCAN."], "in_general": "The crystal is strained slightly along each independent direction, in the hybrid that relaxed it and its own magnetic order. Each cell's atoms are relaxed on a coarse k-mesh, and r²SCAN's change of stress on a fine one corrects for that, except in a magnetic or correlated insulator, or where a strain nearly closes r²SCAN's gap. The moduli are Hill's means at 0 K. The DFT code relaxes the crystal and each strained cell's atoms, and gives the stresses. Our own scripts combine them and fit the constants."}, "notes": ["The DFT code strained the relaxed crystal in PBE0. Its stresses are corrected for a coarse k-mesh by runs of r²SCAN."], "values": {"bulk_modulus_in_GPa": 27, "shear_modulus_in_GPa": 17, "Young's_modulus_in_GPa": 42}, "structure": {"cell": {"a": 6.737}, "sites": [["Na", "4a", 0.078, 0.078, 0.078], ["Br", "4a", 0.4051, 0.4051, 0.4051], ["O", "12b", 0.0046, 0.2117, 0.4045]], "relaxed_in": "PBE0", "starting_structure": "a measured one from the Crystallography Open Database"}, "notes_on_the_results": {"notes": ["Elastic constants in GPa (atoms relaxed under strains of about 1%): C₁₁ = 51.6, C₁₂ = 15.2, C₄₄ = 16.2.", "A polycrystal, by Hill's mean: bulk modulus 27.3 GPa, shear modulus 17.0 GPa, Young's modulus 42.2 GPa, Poisson's ratio 0.24.", "Held at the hybrid's lattice and not its own, and with its atoms relaxed, r²SCAN gives a bulk modulus of 27.2 GPa and a shear modulus of 17.1 GPa."]}, "run_times": {"this_calculation": ["r²SCAN relaxation in a fixed cell for the elastic constants (20 atoms, 54 k-points, 6 steps): 34 s on 4 vCPUs (AMD EPYC).", "r²SCAN relaxation in a fixed cell for the elastic constants, 2 runs (20 atoms, 54 k-points, 7 steps): 32 to 56 s each on 16 vCPUs.", "PBE0 relaxation in a fixed cell for the elastic constants, 2 runs (20 atoms, 3×3×3 k-mesh): 2.3 min (3 steps) and 4.6 min (5 steps) on 16 vCPUs (AMD EPYC).", "r²SCAN single point for the elastic constants, 4 runs (20 atoms): from 9 s (3×3×3 k-mesh) to 14 s (54 k-points) on 4 vCPUs (AMD EPYC), summing to 45 s.", "Together these used 2.3 vCPU-hours."]}}